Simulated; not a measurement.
{"film": "amorphous In₂O₃", "guest": "K", "method": "Plane-wave PAW DFT in our DFT code, at Γ, in fixed periodic cells with one added atom of the guest. Many starts were proposed by a learned potential, and r²SCAN found every structure here, with a cutoff of 330 eV, coarse grids and a held total spin. Energies are single points at those structures, with a free spin and the program's search for lower electronic states, in r²SCAN, r²SCAN+rVV10 and PBEsol at 570 eV, and in HSE06 and DD-PBE0 at 510 eV. (The cutoffs are smooth, and the program's warnings quote their upper ends, 10% higher.) Another method may prefer another site, spin or path than r²SCAN's. DD-PBE0 is PBE0 with 1/ε∞ of exact exchange, here 0.23. A full shell with a wide gap was tested for a magnetic state only in r²SCAN. There is no spin–orbit coupling, and no thermal or zero-point term. A cell's highest filled and lowest empty Kohn–Sham levels are given where they lie at the guest, shifted for its images, which can put them outside the gap.", "cells": "The film is modelled by 6 periodic cells, with no surface, which were chosen from 8 for a low energy and a wide gap. First the learned potential PET-MAD-S 1.6 quenched them from the melt at a median rate of about 60 K/ps, with springs to keep hot anions from pairing. r²SCAN, in an earlier build of our DFT code, then aged each by keeping whichever of over 100 local disturbances lowered it, and r²SCAN+rVV10 relaxed it to zero stress. This record uses 2 of them.", "check_against_measurements": "We found no measured energy of solution or charge level to check these against. Ten ions' bonds in silica, two silicate glasses and As₂Se₃ were a mean of 3.7% from those in X-ray absorption, and mostly too long, which missed our mark of 3%. The measured ions have compensating charges nearby, which these lack, and six are in a glass of another composition.", "known_errors": "Cells scatter by a median 0.14 eV, and in 10 trials another seed's first search moved the stablest energy by a mean of 0.15 eV (each about 6% of a typical one), and at worst by 0.65 eV. In cells four times as large, 9 energies at charge +1 moved by a mean of 0.02 eV (about 1%), 16 at +2 by 0.10 eV (2%), and 10 at higher charges by 0.25 eV (5%), and at worst by 0.53 eV. About a tenth of charged sites have a potential that is centred away from the guest, and can be further off. VASP's r²SCAN, at the same structures, differed from 21 energies of solution by a mean of 0.04 eV (1.5%). A search twice as hard found a site over 0.1 eV lower for 16 of 81 charges, and ended that much higher for 3. Real films have rarer and deeper sites, and other defects, than a few small cells do, and their density may differ.", "film_alone": {"atoms_in_a_cell": {"In": 42, "O": 63}, "density_g_per_cm3": 7.13, "r²SCAN_permittivity_at_Γ_as_a_median_of_three_cells": {"static": 15.25, "optical": 4.4}, "gap_at_Γ_eV": {"r²SCAN": 1.14, "r²SCAN+rVV10": 1.1, "PBEsol": 0.56, "HSE06": 2.1, "DD-PBE0": 2.64}}, "definitions": "An energy of solution is that of moving one atom from its own crystal (bcc K, relaxed in each semilocal method on a dense mesh), or from the vacuum, to the lowest site found in a cell. Any electrons go to or from the middle of that method's gap. A real contact sets another Fermi level, and each eV higher adds the charge × 1 eV, so a negative energy needn't mean that the metal dissolves. A charge is the whole cell's, and needn't be the guest's oxidation state. Its images are corrected by Kumagai and Oba's scheme. Charges from 0 to +1 were tried. A learned potential relaxed over 100 starts in a cell, in its voids and its bonds, and at each charge r²SCAN relaxed the lowest few and some others. The guest replaces no atom, so a slow reaction with the film could end lower. A charge has values only if r²SCAN leaves no loose electron, hole or spin in the film in at least half of the cells, though the film's own bonds may take up or give a pair of electrons. A level under 0 or over the gap lies in a band. Two of the film's atoms count as bonded up to 0.33 Å over their covalent radii's sum, unless both are Si, Ge, B or P and they share two or more N, O or C neighbours. A bond is listed as broken or made only if their distance also changes by over 0.5 Å, and a metal's contacts with metals, Si or Ge aren't listed.", "stablest_charge_at_mid-gap": {"r²SCAN": "+1", "r²SCAN+rVV10": "+1", "PBEsol": "+1", "HSE06": "+1", "DD-PBE0": "+1"}, "its_mean_energy_of_solution_eV": {"from_its_crystal": {"r²SCAN": -1.59, "r²SCAN+rVV10": -1.88, "PBEsol": -1.76}, "from_the_free_atom": {"r²SCAN": -2.43, "r²SCAN+rVV10": -2.8, "PBEsol": -2.69, "HSE06": -2.39, "DD-PBE0": -2.4}}, "references'_moments_μB": {"the_free_atom": 1.0}, "methods_agree_on": {"the_sign_from_its_crystal": true, "the_sign_from_the_free_atom": true}, "by_charge": {"+1": {"mean_from_its_crystal_eV": {"r²SCAN": -1.59, "r²SCAN+rVV10": -1.88, "PBEsol": -1.76}, "mean_from_the_free_atom_eV": {"r²SCAN": -2.43, "r²SCAN+rVV10": -2.8, "PBEsol": -2.69, "HSE06": -2.39, "DD-PBE0": -2.4}, "r²SCAN_lowest_sites": {"cell 1": {"from_its_crystal_eV": -1.17, "charge_correction_in_that_eV": 0.15, "film's_bonds_changed": {"broken": {"In–O": 1}}, "neighbours_Å": "O 2.42, O 2.43, O 2.46, O 2.63, O 2.68, In 2.73, O 2.82, O 2.94, In 2.97", "guest's_Bader_charge_e": 0.77, "cell's_moment_μB": 0, "atoms_within_3.6_Å_of_the_guest_xyz": "O 1.42 1.22 1.53; O 1.58 -1.84 0.22; O -2.21 -0.45 0.99; O 0.53 2.13 -1.44; O 0.79 -0.53 -2.50; In -0.83 0.82 -2.47; O -1.41 2.20 1.06; O 0.17 -1.29 2.64; In -0.06 -2.75 1.05; In -1.09 0.45 2.73; In 2.22 2.15 -0.10; O -1.83 -1.09 -2.45; In 2.56 -1.33 -1.59; O -2.39 1.88 -1.60; O 3.43 0.44 -0.74; In -3.31 1.31 0.46"}, "cell 2": {"from_its_crystal_eV": -2.0, "charge_correction_in_that_eV": 0.12, "film's_bonds_changed": {"broken": {"In–O": 10}, "made": {"In–O": 12}}, "neighbours_Å": "O 2.48, O 2.55, O 2.57, O 2.69, O 2.89, O 2.93, In 3.03, O 3.24", "guest's_Bader_charge_e": 0.82, "cell's_moment_μB": 0, "atoms_within_3.6_Å_of_the_guest_xyz": "O -0.91 -2.30 0.18; O -0.47 1.54 -1.98; O -1.64 1.79 0.84; O -0.79 -0.19 2.56; O 2.54 0.37 1.32; O 2.44 0.46 -1.56; In 2.27 1.99 -0.25; O -0.94 -1.33 -2.80; In 0.75 -3.12 -0.72; O 1.11 2.88 1.29; In 1.34 1.06 2.90; In -1.50 -2.18 2.27; In -1.88 2.82 -0.89"}}}}, "charges_with_no_value": {"0": "In r²SCAN an electron lies in the film, away from the guest, in most or all of the cells."}, "run_times": ["the guest's starting places, by geometry alone, 2 runs: 13 to 16 s each on 4 vCPUs (Intel Xeon).", "relaxations with a learned potential, and not DFT, 8 runs (106 atoms): 7 to 21 s each on one shared H100.", "relaxations at each charge, in r²SCAN at the searches' cutoff, in our DFT code, 2 runs (106 atoms): 280 to 428 s each on 8 vCPUs (AMD EPYC).", "single points in r²SCAN, then r²SCAN+rVV10, then PBEsol, with the search for lower states, in our DFT code, 4 runs (105 to 106 atoms): 98 to 402 s each on 8 vCPUs (AMD EPYC, Intel Xeon).", "single points in HSE06, then DD-PBE0, with the search for lower states, in our DFT code, 2 runs (105 atoms): 24 to 28 s each on one H200.", "single points in HSE06, then DD-PBE0, with the search for lower states, in our DFT code (106 atoms): 465 s on 16 vCPUs (AMD EPYC).", "relaxations of the film with the guest taken out, in r²SCAN at the searches' cutoff, in our DFT code, 2 runs (105 atoms): 48 to 56 s each on 4 vCPUs (AMD EPYC).", "relaxations at each charge, in r²SCAN at the searches' cutoff, in our DFT code: 2 s on 4 vCPUs (AMD EPYC).", "single points in HSE06, then DD-PBE0, with the search for lower states, in our DFT code (106 atoms): 29 s on one H100.", "single points in r²SCAN, with the search for lower states, in our DFT code (105 atoms): 43 s on 8 vCPUs (AMD EPYC).", "the free atom in r²SCAN, in our DFT code (1 atoms): 40 s on 8 vCPUs (AMD EPYC).", "the free atom in r²SCAN+rVV10, in our DFT code (1 atoms): 37 s on 8 vCPUs (AMD EPYC).", "the free atom in PBEsol, in our DFT code (1 atoms): 19 s on 8 vCPUs (AMD EPYC).", "the free atom in HSE06, in our DFT code (1 atoms): 25 s on 8 vCPUs (AMD EPYC).", "the free atom in DD-PBE0, in our DFT code (1 atoms): 42 s on 8 vCPUs (AMD EPYC).", "the guest's own crystal, relaxed in r²SCAN, in our DFT code (1 atoms): 12 s on 8 vCPUs (AMD EPYC).", "the guest's own crystal, relaxed in r²SCAN+rVV10, in our DFT code (1 atoms): 15 s on 8 vCPUs (AMD EPYC).", "the guest's own crystal, relaxed in PBEsol, in our DFT code (1 atoms): 11 s on 8 vCPUs (AMD EPYC)."]}